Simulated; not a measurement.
{"formula": "Bi2Sn3Se6", "space_group": "R-3m", "property": "electronic permittivity and Born charges", "method": {"name": "HSE06 perturbation theory, with the ions held, on the structure from r²SCAN+rVV10", "program": "dft", "known_error": "In our tests of HSE06 on 19 crystals without moments, the electronic permittivity was typically 2% from the measured one, and at worst 35% too low."}, "notes": ["The structure's stability wasn't tested in HSE06.", "The remaining notes are on the crystal's structure and ground state.", "Without spin–orbit coupling, the gap in r²SCAN+rVV10 of a compound of Pb, Bi or Po can be far wider than the real one, as it is in PbTe and Bi₂Te₃.", "With spin–orbit coupling a gap in r²SCAN+rVV10 is usually too narrow, so it needn't be nearer the real one than the gap without."], "caution": "Some of these results are doubtful; see the notes after them.", "values": {"electronic_permittivity": null, "refractive_index": null, "principal_refractive_indices": null, "birefringence": null, "reflectance_below_the_gap": null, "electronic_polarisability_Å3_per_formula_unit": null, "electronic_permittivity_tensor": null, "born_charges_e": null}, "structure": {"cell": {"a": 4.19, "c": 60.455}, "sites": [["Bi", "6c", 0, 0, 0.4522], ["Sn", "3a", 0, 0, 0], ["Sn", "6c", 0, 0, 0.2751], ["Se", "6c", 0, 0, 0.0867], ["Se", "6c", 0, 0, 0.1894], ["Se", "6c", 0, 0, 0.3623]], "relaxed_in": "r²SCAN+rVV10", "starting_structure": "a calculated one, made by putting other elements into a structure from the Materials Project or the Crystallography Open Database and relaxing it with the learned potential PET-OMat"}, "ground_state": {"method": "r²SCAN+rVV10", "program": "dft", "energy_above_hull_meV_per_atom": 22, "magnetic_order": "none"}, "notes_on_the_results": {"notes": ["The numbers that follow are only as calculated, and are too unsure to count as results. The response to a field didn't converge with the k-points of our usual mesh, and no finer one was run.", "Electronic permittivity ε∞, with the ions held: 23.59 in the plane of a and b and 16.77 along c, with a mean of 21.32. Well below the gap and above the vibrations, the mean gives a refractive index of 4.617, and the birefringence is 0.761, with the lower index for a field along c.", "Born charges in e, as means over directions: Bi +6.04 (principal values +3.51, +7.30 and +7.30), Sn1 +4.74 (principal values +3.13, +5.55 and +5.55), Sn2 +4.86 (principal values +3.52, +5.53 and +5.53), Se1 −4.98 (principal values −5.46, −5.46 and −4.03), Se2 −3.54 (principal values −4.72, −4.72 and −1.17), Se3 −4.75 (principal values −5.43, −5.43 and −3.40).", "Where the gap without exact exchange is narrow or closed, as it is here, HSE06's electronic permittivity can be far off.", "Spin–orbit coupling closes the gap in r²SCAN+rVV10, so these values, which leave it out, may be far off.", "The remaining notes are on the crystal's structure and ground state.", "Spin–orbit coupling takes the ground state's density of states at the Fermi level from 0.00 to 0.04 per eV per atom."]}, "run_times": {"this_property": ["HSE06 single point (11 atoms, 49 k-points): 35 s on 16 vCPUs (Intel Xeon).", "HSE06 DFPT permittivity and Born charges with their ground state (11 atoms, 49 k-points): 26 min on 32 vCPUs (Intel Xeon).", "Together these used 14 vCPU-hours."]}}